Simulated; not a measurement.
{"formula": "Ba4Mn3CmO12", "space_group": "C2/m", "property": "band gap", "method": {"name": "HSE06, without phonons or spin–orbit coupling, but for the values that name the coupling", "program": "dft", "known_error": "We have no test on such magnets, and in our tests on four magnetic dioxides of actinides HSE06 missed the measured gap by 0.3 eV on average."}, "notes": ["Whether the gap is direct is judged in the zone of the magnetic cell, which is twice as large as the crystal's primitive cell and folds its bands.", "HSE06 can hold up moments and open a false gap in a compound that is really a metal, as many with one d electron or a mixed valence are.", "That is with the moments along c, and is only an estimate, since a magnet's band edges may be other states in the two methods.", "The remaining notes are on the crystal's structure and ground state.", "Nearly all the compounds of Cm from which the hull is built are copies of like elements' compounds, so a missing competing phase is likelier than usual.", "r²SCAN+U can choose the wrong magnetic order, or give one to a crystal that really has none."], "caution": "The crystal's structure or ground state is in some doubt; see the notes after the results.", "values": {"band_gap_eV": 1.6, "gap_type": "indirect, but nearly direct", "least_direct_gap_eV": 1.62, "band_gap_with_spin_orbit_eV": 1.62, "sizes_of_the_largest_moments_within_atomic_spheres_μB": {"Cm": 5.5, "Mn": 2.6}}, "structure": {"cell": {"a": 10.034, "b": 5.837, "c": 10.109, "beta": 109.38}, "sites": [["Ba", "4i", 0.2125, 0, 0.6523], ["Ba", "4i", 0.3725, 0, 0.107], ["Mn", "2a", 0, 0, 0], ["Mn", "4i", 0.0938, 0, 0.262], ["Cm", "2d", 0, 0.5, 0.5], ["O", "4i", 0.0976, 0, 0.867], ["O", "4i", 0.2928, 0, 0.3547], ["O", "8j", 0.0595, 0.2315, 0.3727], ["O", "8j", 0.1179, 0.2191, 0.1232]], "relaxed_in": "r²SCAN+U (U = 1.7 eV on Mn)", "starting_structure": "a guess, made by putting other elements into another crystal's structure, with its cell estimated from like compounds, by learned potentials and a fit to DFT's volumes"}, "ground_state": {"method": "r²SCAN+U", "program": "dft", "energy_above_hull_meV_per_atom": 0, "band_gap_eV": 0.39, "band_gap_with_spin_orbit_eV": 0.42, "magnetic_order": "antiferromagnetic", "kind_of_order_is_decided_in_this_method": false}, "notes_on_the_results": {"notes": ["The gap with spin–orbit coupling is HSE06's, plus the 0.02 eV that the coupling adds to the gap in r²SCAN+U on this structure.", "The coupling changes the ground state's gap by at most a third, and on average narrows its direct gaps by under a third of the least one, so the bands are taken not to be inverted by it.", "The remaining notes are on the crystal's structure and ground state.", "The crystal's relaxation began in space group R-3m with 20 atoms in the primitive cell, and didn't keep that symmetry.", "The magnetic order is undecided, since the order that was lowest in rougher runs has no final run on this structure.", "The pattern of the opposed spins is in doubt, since the order that was lowest in rougher runs seems to lack a change of structure by which the ground state gained.", "The ground state's band edges weren't searched for again with spin–orbit coupling, so its gap with that may be too wide."]}, "run_times": {"this_property": ["HSE06 single point with band energies (40 atoms, 12 k-points, bands at 5 k-points, spin-polarised): 13 min on 32 vCPUs (Intel Xeon)."]}}